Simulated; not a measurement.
{"formula": "Ba5Au2Ga2", "space_group": "Cmce", "property": "orbital make-up of the electronic states", "method": {"name": "r²SCAN, with Löwdin's projections of the states", "program": "our DFT code", "known_error": "In our tests on 61 crystals, our DFT code and VASP agreed within 0.05 eV on a centre and 1 point on a share nine times in ten, but another choice of orbitals often changes a share by 10 to 60% of itself, and typically moves a centre by 0.1 eV, or by 0.3 for an early metal's d and 0.7 for a metal's p."}, "notes": ["Our DFT code projects the states on free atoms' orbitals, made orthogonal by Löwdin's method, and our own script averages over energy, so counts and shares are approximate.", "A shell's centre is the mean energy of the middle 80% of its filled states, over all its element's atoms, and its marks are the means around their 10% and 90% points. Its count includes its share of the bonds, so a formally empty shell has one too.", "Energies are from the Fermi level, and states are counted down to −12 eV, or −17 for Ba 5p, Ga 4s and Ga 4p. A shell may have gaps between its marks, so its centre is a mean and needn't be a level. Weight in a distant band can pull a mark far out, and the centre too.", "Densities of states are of both spins, and are converged to about 5%, except beside narrow peaks and in dips. Those at the Fermi level are averaged over about 0.1 eV, so beside a steep edge they take in its tail.", "The rest of the states lies in shells that aren't named, such as most elements' outer s, or in no orbital, as between the atoms. Most metals' empty p shells aren't projected on, so their neighbours' counts and shares take in part of that weight.", "The empty d shell of Ba is projected on for the shares, and not for the counts.", "The d shell of Ba is wide enough to take in part of the neighbours' states, so its weight at the Fermi level can be too high.", "These states are calculated without spin–orbit coupling, which would split Au 5d and Ba 5p."], "structure": {"cell": {"a": 17.887, "b": 8.521, "c": 8.72}, "sites": [["Ba", "4a", 0, 0, 0], ["Ba", "16g", 0.1445, 0.1704, 0.3284], ["Au", "8d", 0.1993, 0, 0], ["Ga", "8f", 0, 0.0992, 0.6037]], "relaxed_in": "r²SCAN", "starting_structure": "a calculated one from the Alexandria database"}, "values": {"filled_shells": {"Ba 5p": {"electrons_per_atom": 6.0, "centre_eV": -14.25, "lower_mark_eV": -14.6, "upper_mark_eV": -14.0}, "Au 5d": {"electrons_per_atom": 9.9, "centre_eV": -4.63, "lower_mark_eV": -4.7, "upper_mark_eV": -4.5}, "Ga 4s": {"electrons_per_atom": 1.5, "centre_eV": -5.6, "lower_mark_eV": -6.9, "upper_mark_eV": -3.5}, "Ga 4p": {"electrons_per_atom": 2.9, "centre_eV": -1.15, "lower_mark_eV": -5.6, "upper_mark_eV": -0.2}}, "states_at_the_fermi_level_per_eV_per_atom": 0.8, "mean_states_per_eV_per_atom_in_ranges_from_the_fermi_level": {"−1.5 to 0 eV": 0.73, "−0.3 to 0 eV": 0.97, "0 to 0.3 eV": 0.76, "0 to 1.5 eV": 0.98}, "shares_at_the_fermi_level_percent": {"Ba 5d": 58, "Ga 4p": 20, "Au 5d": 1, "Ga 4s": 1, "the rest": 20}, "states_at_the_fermi_level_per_eV_per_atom_of_its_element": {"Ba 5d": 0.83, "Au 5d": 0.038, "Ga 4s": 0.034, "Ga 4p": 0.73}}, "ground_state": {"method": "r²SCAN", "program": "our DFT code", "energy_above_hull_meV_per_atom": 28, "magnetic_order": "none"}, "notes_on_the_results": {"notes": ["Within 1.5 eV of the Fermi level the density of states, per eV and atom and averaged over about 0.1 eV, is highest (1.56) at +1.40 eV. Within 1.5 eV of the Fermi level it is lowest (0.29) at −0.95 eV."]}, "run_times": {"this_property": ["Our DFT code, r²SCAN single point with density of states, 2 runs (18 atoms, 100 k-points, 648-point k-mesh for the density of states): 2.2 to 2.8 min each on 16 vCPUs (Intel Xeon).", "Of these, the runs added for the analysis of the shells (methods run: r²SCAN) used 45 vCPU-minutes.", "Of these, the runs added for the analysis of the Fermi level (methods run: r²SCAN) used 35 vCPU-minutes.", "A calculation may also rest on runs that weren't added for it."]}}